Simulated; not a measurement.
{"formula": "K3Y2SbTe6", "space_group": "C2/m", "property": "orbital make-up of the electronic states", "method": {"name": "r²SCAN+rVV10, with Löwdin's projections of the states", "program": "our DFT code", "known_error": "In our tests on 61 crystals, our DFT code and VASP agreed within 0.05 eV on a centre and 1 point on a share nine times in ten, but another choice of orbitals often changes a share by 10 to 60% of itself, and typically moves a centre by 0.1 eV, or by 0.3 for an early metal's d and 0.7 for a metal's p."}, "notes": ["Our DFT code projects the states on free atoms' orbitals, made orthogonal by Löwdin's method, and our own script averages over energy, so counts and shares are approximate.", "A shell's centre is the mean energy of the middle 80% of its filled states, over all its element's atoms, and its marks are the means around their 10% and 90% points. Its count includes its share of the bonds, so a formally empty shell has one too.", "Energies are from the valence-band top, and states are counted down to −17 eV. A shell may have gaps between its marks, so its centre is a mean and needn't be a level. Weight in a distant band can pull a mark far out, and the centre too.", "The shares of the highest filled and the lowest empty state are means over any states that are degenerate with them. Those within 0.3 eV can differ, since a flatter band nearby can outweigh that state.", "The rest of the states lies in shells that aren't named, such as most elements' outer s, or in no orbital, as between the atoms. Most metals' empty p shells aren't projected on, so their neighbours' counts and shares take in part of that weight.", "The d shell of Y is wide enough to take in part of the neighbours' states, so its weight in the filled states can be too high.", "These states are calculated without spin–orbit coupling, which would split Sb 5p and Te 5p.", "The remaining notes are on the crystal's structure and ground state.", "The gap in r²SCAN+rVV10 is typically 20 to 30% too narrow, by our tests.", "With spin–orbit coupling a gap in r²SCAN+rVV10 is usually too narrow, so it needn't be nearer the real one than the gap without."], "values": {"filled_shells": {"K 3p": {"electrons_per_atom": 6.0, "centre_eV": -13.74, "lower_mark_eV": -13.8, "upper_mark_eV": -13.7}, "Y 4d": {"electrons_per_atom": 1.8, "centre_eV": null, "lower_mark_eV": null, "upper_mark_eV": -0.8}, "Sb 5s": {"electrons_per_atom": 2.0, "centre_eV": -8.18, "lower_mark_eV": -11.3, "upper_mark_eV": -0.8}, "Sb 5p": {"electrons_per_atom": 2.5, "centre_eV": null, "lower_mark_eV": null, "upper_mark_eV": -1.8}, "Te 5s": {"electrons_per_atom": 1.8, "centre_eV": -10.14, "lower_mark_eV": -10.9, "upper_mark_eV": -8.7}, "Te 5p": {"electrons_per_atom": 4.8, "centre_eV": -1.58, "lower_mark_eV": -3.2, "upper_mark_eV": -0.5}}, "shares_within_0.3_eV_of_the_valence_band_top_percent": {"Te 5p": 78, "Sb 5s": 11, "Y 4d": 7, "Sb 5p": 1, "the rest": 3}, "shares_within_0.3_eV_of_the_conduction_band_bottom_percent": {"Y 4d": 52, "Sb 5p": 24, "Te 5p": 11, "Te 5s": 2, "the rest": 12}, "shares_of_the_highest_filled_state_percent": {"Te 5p": 81, "Sb 5s": 11, "Y 4d": 5, "the rest": 2}, "shares_of_the_lowest_empty_state_percent": {"Y 4d": 69, "Te 5p": 7, "the rest": 23}}, "structure": {"cell": {"a": 7.752, "b": 13.426, "c": 8.488, "beta": 107.72}, "sites": [["K", "2a", 0, 0, 0], ["K", "4g", 0, 0.3336, 0], ["Y", "4h", 0, 0.1667, 0.5], ["Sb", "2d", 0, 0.5, 0.5], ["Te", "4i", 0.2383, 0, 0.7099], ["Te", "8j", 0.2359, 0.3341, 0.7101]], "relaxed_in": "r²SCAN+rVV10", "starting_structure": "a calculated one from the Alexandria database"}, "ground_state": {"method": "r²SCAN+rVV10", "program": "our DFT code", "energy_above_hull_meV_per_atom": 1, "magnetic_order": "none"}, "notes_on_the_results": {"notes": ["Part of Y 4d lies far down, among the s bands, which pull its lower mark down to −8.7 eV, and can pull its centre too, which comes out at −2.27 eV, so neither is given as a value.", "Part of Sb 5p lies far down, among the s bands, which pull its lower mark down to −8.6 eV, and can pull its centre too, which comes out at −3.50 eV, so neither is given as a value.", "The highest energy at which K 3p holds most of the states is −13.67 eV, and the next band begins 2.20 eV above that."]}, "run_times": {"this_property": ["Our DFT code, r²SCAN+rVV10 single point with density of states (12 atoms, 48 k-points, 567-point k-mesh for the density of states): 1.9 min on 16 vCPUs (Intel Xeon)."]}}